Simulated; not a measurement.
{"formula": "BiRhTeO6", "space_group": "P-31c", "property": "band gap", "method": {"name": "HSE06, without phonons or spin–orbit coupling, but for the values that name the coupling", "program": "dft"}, "notes": ["If this gap lies between the filled and the empty d levels of Rh, excitations within that shell can absorb light far below it.", "HSE06's band edges were sought on its k-mesh, at points where the ground state's bands lie at or near their edges, and where its own levels pointed to a narrower gap. So a place that symmetry doesn't fix is usually taken from those bands, and is only rough.", "The change that spin–orbit coupling makes to the gap is from HSE06 made self-consistent with it.", "Coordinates of k are in the reciprocal axes of the conventional cell."], "structure": {"cell": {"a": 5.24, "c": 9.946}, "sites": [["Bi", "2b", 0, 0, 0], ["Rh", "2c", "1/3", "2/3", 0.25], ["Te", "2d", "2/3", "1/3", 0.25], ["O", "12i", 0.012, 0.3706, 0.6414]], "relaxed_in": "r²SCAN", "starting_structure": "a calculated one from the Alexandria database"}, "values": {"band_gap_eV": 2.59, "gap_type": "indirect", "valence_top_at": "near k = (0.65, −0.33, 0.27)", "conduction_bottom_at": "M", "least_direct_gap_eV": 2.71, "least_direct_gap_at": "M", "band_gap_with_spin_orbit_eV": 2.36, "least_direct_gap_with_spin_orbit_eV": 2.46}, "ground_state": {"method": "r²SCAN", "program": "dft", "energy_above_hull_meV_per_atom": 0, "band_gap_eV": 1.4, "band_gap_with_spin_orbit_eV": 1.22, "magnetic_order": "none"}, "notes_on_the_results": {"on_the_method": {"known_error": "In our tests on 13 compounds of Ru, Rh or Os without moments, to which it gave under 2.3 eV, HSE06's gap was always wider than the measured one, by 0.35 eV on average."}}, "run_times": {"this_property": ["HSE06 single point with band energies, 2 runs (18 atoms): 30 s (32 k-points, bands at 2 k-points) and 35 s (75 k-points, bands at 3 k-points) on 16 vCPUs (AMD EPYC).", "HSE06+SOC single point with band energies (18 atoms, 32 k-points, bands at 2 k-points): 2.5 min on 32 vCPUs (AMD EPYC).", "Together these used 98 vCPU-minutes."]}}